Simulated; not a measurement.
{"formula": "K3ScU2O9", "space_group": "P-3m1", "property": "refractive index and optical absorption", "method": {"name": "r²SCAN by independent particles, moved to HSE06's gap, without excitons, local fields, phonons or spin–orbit coupling", "program": "dft", "known_error": "In our tests on 54 crystals with direct gaps over 1.2 eV, it missed the refractive index measured below the gap by 3% on average, while Abbe numbers were about a quarter too high, and absorption near the edge was often only half the measured."}, "notes": ["With an empty 5f shell, the real absorption can begin far under HSE06's gap. UO₃'s begins about 1 eV under it (Wei et al., Chem. Sci. 16, 6744, 2025), and uranyl salts absorb from 2.5 eV (Skrodzki et al., Sci. Rep. 8, 11629, 2018), though our HSE06 gives UO₂F₂ a gap of 5.0 eV. If p, d or f levels of uranium form a band edge, spin–orbit coupling mixes them, which can brighten a weak or forbidden transition, though not one that parity forbids. r²SCAN misplaces the f levels of uranium, so the transitions from or to them are unreliable.", "The onsets share the error of HSE06's gap. In our three tests on gaps that end in an empty f level, HSE06 without spin–orbit coupling lay 0 to 1.1 eV above the measured optical gap.", "The remaining notes are on the crystal's structure and ground state.", "Where empty 5f levels set the gap, that in r²SCAN can be far narrower than a hybrid functional's, and we haven't tested it against measurement.", "With spin–orbit coupling a gap in r²SCAN is usually too narrow, so it needn't be nearer the real one than the gap without."], "caution": "Some of these results are doubtful; see the notes after them.", "values": {"refractive_index_at_long_wavelengths": 2.04, "electronic_permittivity": 4.15, "refractive_index_at_589_nm": 2.1, "refractive_index_at_589_nm_by_polarisation": {"across c": 2.1, "along c": 2.11}, "birefringence_at_long_wavelengths": 0.013, "birefringence_at_589_nm": 0.016, "abbe_number": 22, "onset_of_direct_absorption_at_1_per_μm_eV": 4.21, "onset_above_band_gap_eV": 0.57, "onset_of_direct_absorption_at_10_per_μm_eV": 4.28, "direct_absorption_at_589_nm_per_μm": 0, "efficiency_of_an_ideal_solar_cell_0.5_μm_thick_by_direct_absorption_percent": 0.0}, "structure": {"cell": {"a": 5.933, "c": 7.28}, "sites": [["K", "1a", 0, 0, 0], ["K", "2d", "1/3", "2/3", 0.3393], ["Sc", "1b", 0, 0, 0.5], ["U", "2d", "1/3", "2/3", 0.8234], ["O", "3e", 0.5, 0, 0], ["O", "6i", 0.169, 0.831, 0.6685]], "relaxed_in": "r²SCAN", "starting_structure": "a calculated one from the Alexandria database"}, "ground_state": {"method": "r²SCAN", "program": "dft", "energy_above_hull_meV_per_atom": 6, "magnetic_order": "none"}, "notes_on_the_results": {"notes": ["Every transition is moved up by 1.58 eV, which makes the least direct gap 3.72 eV, as in HSE06. The band gap in HSE06 is 3.64 eV, and without phonons nothing is absorbed between the two.", "The transition across r²SCAN's least direct gap, at K, is forbidden or nearly so: its Kane energy 2|p|²/m is under 0.01 eV. No transition at that point up to 3.0 eV higher has a mean Kane energy of 1 eV.", "Direct absorption that is under 1 per μm, but can still matter in a thick piece, begins at the least direct gap of 3.72 eV.", "The polarisations' onsets lie close together: their spread, from where one reaches 1 per μm to where all do, is 0.01 eV.", "Up to 11 eV, the mean ε₂, smoothed by 0.1 eV, has peaks of 3.8 at 5.3 eV, 4.0 at 6.6 eV, 4.7 at 7.8 eV and 4.0 at 9.0 eV.", "Spin–orbit coupling, which is left out, narrows the least direct gap by 0.36 eV, and may move the onsets by as much."]}, "run_times": {"this_property": ["HSE06 single point with band energies (15 atoms, 4×4×4 k-mesh, bands at 3 k-points): 41 s on 16 vCPUs (Intel Xeon).", "r²SCAN single point with independent-particle optics (15 atoms, 100 k-points, 136 bands, k·p interpolation between the k-points): 54 s on 4 vCPUs (Intel Xeon).", "r²SCAN single point with independent-particle optics (15 atoms, 100 k-points, 1 k-point for the optics, 52 empty bands): 25 s on 4 vCPUs (Intel Xeon).", "Together these used 16 vCPU-minutes."]}}